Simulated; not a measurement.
{"formula": "SrCa3(CO3)4", "space_group": "R32", "property": "Pockels effect", "method": {"name": "r²SCAN perturbation theory for χ⁽²⁾, the Raman tensors, the Born charges and the vibrations at Γ, in a clamped cell at 0 K and at low optical frequency", "program": "The DFT code, with our own scripts for combining those by Veithen, Gonze and Ghosez's formula", "known_error": "In our tests of χ⁽²⁾, from which the electrons' part follows, on 17 crystals with gaps over 1.5 eV in r²SCAN, a main entry was typically 15% from the one measured with infrared light and at worst 3 times it, in NaNO₂, and small entries were far rougher."}, "notes": ["The electrons' response keeps r²SCAN's own gap, which is about 5.6 eV on its k-mesh, though a mesh can miss the band edges. The electrons' part of r doesn't rest on the vibrations, and is given for its own best directions.", "The remaining notes are on the crystal's structure and ground state.", "The gap in r²SCAN is typically 20 to 30% too narrow, by our tests."], "values": {"largest_r_pm_per_V": null, "largest_n3r_pm_per_V": null, "largest_n3r_over_the_permittivity_along_the_field_pm_per_V": null, "largest_electrons_part_pm_per_V": 0.74, "refractive_indices_for_light_polarised": {"across c": 1.659, "along c": 1.494}}, "structure": {"cell": {"a": 10.159, "c": 8.736}, "sites": [["Sr", "3a", 0, 0, 0], ["Ca", "9d", 0.5324, 0, 0], ["C", "3b", 0, 0, 0.5], ["C", "9e", 0.466, 0, 0.5], ["O", "9e", 0.5929, 0, 0.5], ["O", "9e", 0.8735, 0, 0.5], ["O", "18f", 0.0072, 0.2064, 0.8262]], "relaxed_in": "r²SCAN", "starting_structure": "a calculated one from the Alexandria database"}, "ground_state": {"method": "r²SCAN", "program": "dft", "energy_above_hull_meV_per_atom": 19, "magnetic_order": "none"}, "notes_on_the_results": {"notes": ["No r is given. A vibration at Γ is imaginary, at 46i cm⁻¹, so in r²SCAN the crystal would distort, unless zero-point motion or heat holds it. The ions' response is given only at a minimum. That vibration's kinetic energy is 61% O, 23% Sr and 15% Ca. Moving the atoms along the vibration at 46i cm⁻¹ would lower the space group to R3."]}, "run_times": {"this_property": ["r²SCAN DFPT Raman tensors and χ⁽²⁾ with their ground state (20 atoms, 3×3×3 k-mesh, further k-points of its own for the field's response): 48 s on 16 vCPUs (Intel Xeon).", "r²SCAN DFPT Γ-point phonons, permittivity and Born charges with their ground state (20 atoms, 54 k-points, further k-points of its own for the field's response): 41 s on 16 vCPUs (AMD EPYC).", "Together these used 24 vCPU-minutes."]}}